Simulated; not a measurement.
{"material": "Ca(111) on Zr-ended ZrB₂(0001) (aluminium diboride structure)", "family": "metal films on borides", "design": {"metal": "Ca(111)", "substrate": "ZrB2(0001):Zr"}, "interface": "Ca(111) on Zr-ended ZrB₂(0001) (aluminium diboride structure)", "metal_structure": "fcc", "model": "A clean film on a clean face, at 0 K. It is strained to a common cell with at least six of its atoms to a layer, and never to a smaller one or a multiple of that, even where the two lattices match, so it usually meets the face at many different sites. The work of adhesion is the work to part them, or twice the metal's surface energy if that is less. The contact angle follows from it by the Young–Dupré equation.", "method": "r²SCAN+rVV10 with PAW, in the DFT code. The learned potential PET-MAD searched for the face's reconstruction and the film's placing, and DFT relaxed the lowest that it found, with the ceramic's lower half held and the film's outer layers rigid. There is no dipole correction. Each material's crystal, the ceramic's surface energy and the metal's were calculated once beforehand, and aren't among this design's timed runs. The crystals are from the DFT code, and a surface energy whose method isn't given above is from the DFT code.", "check_against_measurements": {"summary": "The work of adhesion was compared with published wetting, mostly read at second hand (Samsonov 1973, Passerone 2006 and 2007, and others). Nearly all is of liquid drops, whose works were divided by 0.78, the median ratio of the liquids' measured tensions to the calculated surface energies. On 18 pairs, changes were 1.21 J/m² off, against 1.36 for predicting none. All 18 were calculated to wet fully, though 13 were measured at over 90°, perhaps on oxidised faces. Each value is then twice the metal's surface energy, whatever the substrate. With one disputed pair, Cu on TiB₂, the method is no better than predicting no change. The height is unchecked. Those pairs are all on TiB₂, ZrB₂ and HfB₂, so the other borides are unchecked, as are films of Sb, Bi and compounds.", "properties": {"work of adhesion": {"bar": "missed, with an error in a change of 1.21 J/m² where at most 0.45 was allowed, and 55% of signs right where 80% were needed", "least_change_taken_as_resolved": "1.3 J/m²"}}}, "work_of_adhesion_J_per_m2": null, "work_to_part_J_per_m2": null, "work_to_part_before_sides_relax_J_per_m2": null, "work_to_part_by_PET_MAD_J_per_m2": null, "given_back_as_sides_relax_J_per_m2": null, "contact_angle_degrees": null, "metal_surface_energy_J_per_m2": 0.56, "ceramic_surface_energy_mean_of_both_faces_J_per_m2": 4.35, "first_layer_above_highest_ceramic_atom_angstrom": 3.05, "first_layer_to_nearest_ceramic_atom": {"Ca–B": {"least_angstrom": 4.84, "mean_angstrom": 4.87, "film_atoms": 8, "film_atoms_near_the_least": 8, "near_means_within_angstrom": 0.35}, "Ca–Zr": {"least_angstrom": 3.23, "mean_angstrom": 3.31, "film_atoms": 8, "film_atoms_near_the_least": 8, "near_means_within_angstrom": 0.35}}, "in_the_top_angstrom_of_a_cell_of_the_bare_face": "1 Zr", "area_angstrom2": 104.0, "film_principal_strains": [0.0476, -0.0688], "angle_as_laid_between_film_shortest_in_plane_bond_and_face_shortest_repeat_degrees": 27.0, "k_mesh": [4, 2, 1], "structure_relaxed_by_PET_MAD": {"cell_angstrom": [[-6.328, 0.0, 0.0], [0.0, -16.44, 0.0], [0.0, 0.0, 32.585]], "elements": ["B", "B", "B", "B", "B", "B", "B", "B", "B", "B", "B", "B", "B", "B", "B", "B", "B", "B", "B", "B", "B", "B", "B", "B", "Zr", "Zr", "Zr", "Zr", "Zr", "Zr", "Zr", "Zr", "Zr", "Zr", "Zr", "Zr", "B", "B", "B", "B", "B", "B", "B", "B", "B", "B", "B", "B", "B", "B", "B", "B", "B", "B", "B", "B", "B", "B", "B", "B", "Zr", "Zr", "Zr", "Zr", "Zr", "Zr", "Zr", "Zr", "Zr", "Zr", "Zr", "Zr", "B", "B", "B", "B", "B", "B", "B", "B", "B", "B", "B", "B", "B", "B", "B", "B", "B", "B", "B", "B", "B", "B", "B", "B", "Zr", "Zr", "Zr", "Zr", "Zr", "Zr", "Zr", "Zr", "Zr", "Zr", "Zr", "Zr", "Ca", "Ca", "Ca", "Ca", "Ca", "Ca", "Ca", "Ca", "Ca", "Ca", "Ca", "Ca", "Ca", "Ca", "Ca", "Ca", "Ca", "Ca", "Ca", "Ca", "Ca", "Ca", "Ca", "Ca", "Ca", "Ca", "Ca", "Ca", "Ca", "Ca", "Ca", "Ca"], "positions_angstrom": [[-4.745, -11.874, 5.5], [-1.581, -11.874, 5.5], [-3.163, -9.134, 5.5], [-4.745, -6.394, 5.5], [-6.327, -9.134, 5.5], [-1.581, -6.394, 5.5], [-3.163, -3.653, 5.5], [-4.745, -0.913, 5.5], [-6.327, -3.653, 5.5], [-1.581, -0.913, 5.5], [-3.163, -14.614, 5.5], [-6.327, -14.614, 5.5], [-3.165, -12.786, 5.5], [-0.001, -12.786, 5.5], [-1.583, -10.046, 5.5], [-3.165, -7.306, 5.5], [-4.746, -10.046, 5.5], [-0.001, -7.306, 5.5], [-1.583, -4.566, 5.5], [-3.165, -1.826, 5.5], [-4.747, -4.566, 5.5], [-0.001, -1.826, 5.5], [-1.583, -15.526, 5.5], [-4.746, -15.526, 5.5], [-4.746, -13.7, 7.142], [-1.582, -13.7, 7.142], [-3.164, -10.96, 7.142], [-4.746, -8.22, 7.142], [-6.328, -10.96, 7.142], [-1.582, -8.22, 7.142], [-3.164, -5.48, 7.142], [-4.746, -2.74, 7.142], [-6.328, -5.48, 7.142], [-1.582, -2.74, 7.142], [-3.164, -16.44, 7.142], [-6.328, -16.44, 7.142], [-4.746, -11.874, 8.954], [-1.582, -11.874, 8.954], [-3.164, -9.134, 8.954], [-4.746, -6.394, 8.954], [0.0, -9.134, 8.954], [-1.582, -6.394, 8.954], [-3.164, -3.653, 8.954], [-4.746, -0.913, 8.954], [0.0, -3.653, 8.954], [-1.582, -0.913, 8.954], [-3.164, -14.614, 8.954], [0.0, -14.614, 8.954], [-3.164, -12.787, 8.954], [0.0, -12.787, 8.954], [-1.582, -10.047, 8.954], [-3.164, -7.307, 8.954], [-4.746, -10.047, 8.954], [0.0, -7.307, 8.954], [-1.582, -4.567, 8.954], [-3.164, -1.827, 8.954], [-4.746, -4.567, 8.954], [0.0, -1.827, 8.954], [-1.582, -15.527, 8.954], [-4.746, -15.527, 8.954], [-4.746, -13.698, 10.73], [-1.582, -13.699, 10.732], [-3.163, -10.958, 10.733], [-4.746, -8.218, 10.73], [0.001, -10.958, 10.731], [-1.582, -8.218, 10.733], [-3.165, -5.478, 10.73], [-4.747, -2.738, 10.733], [-0.0, -5.479, 10.732], [-1.584, -2.738, 10.731], [-3.164, 0.002, 10.73], [-0.001, 0.003, 10.732], [-4.746, -11.871, 12.512], [-1.574, -11.874, 12.509], [-3.165, -9.129, 12.509], [-4.742, -6.394, 12.512], [-6.326, -9.133, 12.513], [-1.584, -6.388, 12.512], [-3.163, -3.65, 12.512], [-4.744, -0.909, 12.51], [-6.335, -3.654, 12.509], [-1.584, -0.913, 12.512], [-3.167, -14.615, 12.513], [-6.325, -14.608, 12.512], [-3.164, -12.787, 12.51], [0.002, -12.782, 12.513], [-1.574, -10.042, 12.509], [-3.168, -7.3, 12.511], [-4.746, -10.045, 12.512], [0.003, -7.307, 12.512], [-1.583, -4.562, 12.512], [-3.163, -1.824, 12.512], [-4.745, -4.567, 12.51], [-0.006, -1.822, 12.508], [-1.584, -15.528, 12.512], [-4.741, -15.521, 12.512], [-4.751, -13.679, 14.259], [-1.598, -13.717, 14.24], [-3.131, -10.96, 14.22], [-4.75, -8.235, 14.261], [0.012, -10.956, 14.268], [-1.6, -8.201, 14.235], [-3.153, -5.458, 14.259], [-4.775, -2.74, 14.223], [0.02, -5.497, 14.238], [-1.587, -2.737, 14.267], [-3.154, -0.016, 14.261], [0.022, 0.019, 14.234], [-10.236, -2.709, 17.407], [-7.151, -0.691, 17.411], [-10.273, -6.817, 17.416], [-7.14, -4.71, 17.406], [-10.313, -10.932, 17.406], [-7.075, -8.908, 17.409], [-10.277, -15.036, 17.416], [-7.081, -12.932, 17.404], [-6.664, -2.696, 20.678], [-9.826, -0.644, 20.676], [-6.664, -6.8, 20.666], [-9.824, -4.743, 20.676], [-6.656, -10.912, 20.678], [-9.823, -8.865, 20.676], [-6.663, -15.024, 20.666], [-9.828, -12.968, 20.675], [-9.297, -2.689, 23.881], [-6.133, -0.634, 23.881], [-9.297, -6.799, 23.881], [-6.133, -4.744, 23.881], [-9.297, -10.909, 23.881], [-6.133, -8.854, 23.881], [-9.297, -15.019, 23.881], [-6.133, -12.964, 23.881], [-11.406, -2.689, 27.085], [-8.242, -0.634, 27.085], [-11.406, -6.799, 27.085], [-8.242, -4.744, 27.085], [-11.406, -10.909, 27.085], [-8.242, -8.854, 27.085], [-11.406, -15.019, 27.085], [-8.242, -12.964, 27.085]]}, "structure_relaxed_by_DFT": {"cell_angstrom": [[-6.328, 0.0, 0.0], [0.0, -16.44, 0.0], [0.0, 0.0, 32.585]], "elements": ["B", "B", "B", "B", "B", "B", "B", "B", "B", "B", "B", "B", "B", "B", "B", "B", "B", "B", "B", "B", "B", "B", "B", "B", "Zr", "Zr", "Zr", "Zr", "Zr", "Zr", "Zr", "Zr", "Zr", "Zr", "Zr", "Zr", "B", "B", "B", "B", "B", "B", "B", "B", "B", "B", "B", "B", "B", "B", "B", "B", "B", "B", "B", "B", "B", "B", "B", "B", "Zr", "Zr", "Zr", "Zr", "Zr", "Zr", "Zr", "Zr", "Zr", "Zr", "Zr", "Zr", "B", "B", "B", "B", "B", "B", "B", "B", "B", "B", "B", "B", "B", "B", "B", "B", "B", "B", "B", "B", "B", "B", "B", "B", "Zr", "Zr", "Zr", "Zr", "Zr", "Zr", "Zr", "Zr", "Zr", "Zr", "Zr", "Zr", "Ca", "Ca", "Ca", "Ca", "Ca", "Ca", "Ca", "Ca", "Ca", "Ca", "Ca", "Ca", "Ca", "Ca", "Ca", "Ca", "Ca", "Ca", "Ca", "Ca", "Ca", "Ca", "Ca", "Ca", "Ca", "Ca", "Ca", "Ca", "Ca", "Ca", "Ca", "Ca"], "positions_angstrom": [[-4.745, -11.874, 5.5], [-1.581, -11.874, 5.5], [-3.163, -9.134, 5.5], [-4.745, -6.394, 5.5], [-6.327, -9.134, 5.5], [-1.581, -6.394, 5.5], [-3.163, -3.653, 5.5], [-4.745, -0.913, 5.5], [-6.327, -3.653, 5.5], [-1.581, -0.913, 5.5], [-3.163, -14.614, 5.5], [-6.327, -14.614, 5.5], [-3.165, -12.786, 5.5], [-0.001, -12.786, 5.5], [-1.583, -10.046, 5.5], [-3.165, -7.306, 5.5], [-4.746, -10.046, 5.5], [-0.001, -7.306, 5.5], [-1.583, -4.566, 5.5], [-3.165, -1.826, 5.5], [-4.747, -4.566, 5.5], [-0.001, -1.826, 5.5], [-1.583, -15.526, 5.5], [-4.746, -15.526, 5.5], [-4.746, -13.7, 7.142], [-1.582, -13.7, 7.142], [-3.164, -10.96, 7.142], [-4.746, -8.22, 7.142], [-6.328, -10.96, 7.142], [-1.582, -8.22, 7.142], [-3.164, -5.48, 7.142], [-4.746, -2.74, 7.142], [-6.328, -5.48, 7.142], [-1.582, -2.74, 7.142], [-3.164, -16.44, 7.142], [-6.328, -16.44, 7.142], [-4.746, -11.874, 8.954], [-1.582, -11.874, 8.954], [-3.164, -9.134, 8.954], [-4.746, -6.394, 8.954], [0.0, -9.134, 8.954], [-1.582, -6.394, 8.954], [-3.164, -3.653, 8.954], [-4.746, -0.913, 8.954], [0.0, -3.653, 8.954], [-1.582, -0.913, 8.954], [-3.164, -14.614, 8.954], [0.0, -14.614, 8.954], [-3.164, -12.787, 8.954], [0.0, -12.787, 8.954], [-1.582, -10.047, 8.954], [-3.164, -7.307, 8.954], [-4.746, -10.047, 8.954], [0.0, -7.307, 8.954], [-1.582, -4.567, 8.954], [-3.164, -1.827, 8.954], [-4.746, -4.567, 8.954], [0.0, -1.827, 8.954], [-1.582, -15.527, 8.954], [-4.746, -15.527, 8.954], [-4.747, -13.7, 10.736], [-1.583, -13.7, 10.736], [-3.164, -10.96, 10.735], [-4.747, -8.221, 10.736], [0.001, -10.96, 10.736], [-1.583, -8.22, 10.736], [-3.163, -5.479, 10.736], [-4.747, -2.74, 10.736], [0.0, -5.48, 10.735], [-1.583, -2.74, 10.736], [-3.163, -0.001, 10.736], [0.0, 0.0, 10.735], [-4.747, -11.871, 12.51], [-1.578, -11.874, 12.508], [-3.166, -9.132, 12.506], [-4.743, -6.396, 12.509], [-6.329, -9.135, 12.511], [-1.583, -6.39, 12.507], [-3.163, -3.652, 12.51], [-4.745, -0.912, 12.506], [-6.333, -3.654, 12.507], [-1.582, -0.915, 12.511], [-3.168, -14.616, 12.509], [-6.327, -14.61, 12.507], [-3.166, -12.788, 12.506], [-0.001, -12.785, 12.511], [-1.578, -10.046, 12.507], [-3.168, -7.304, 12.508], [-4.747, -10.048, 12.511], [0.001, -7.31, 12.507], [-1.581, -4.565, 12.51], [-3.163, -1.828, 12.51], [-4.745, -4.569, 12.506], [-0.005, -1.826, 12.507], [-1.583, -15.53, 12.507], [-4.743, -15.525, 12.509], [-4.756, -13.679, 14.218], [-1.6, -13.721, 14.195], [-3.141, -10.961, 14.187], [-4.755, -8.239, 14.221], [0.002, -10.958, 14.237], [-1.601, -8.201, 14.192], [-3.156, -5.459, 14.218], [-4.77, -2.742, 14.184], [0.017, -5.5, 14.196], [-1.586, -2.738, 14.238], [-3.157, -0.019, 14.222], [0.018, 0.018, 14.194], [-10.307, -2.695, 17.316], [-7.154, -0.655, 17.294], [-10.31, -6.806, 17.271], [-7.153, -4.738, 17.29], [-10.315, -10.918, 17.314], [-7.139, -8.88, 17.295], [-10.308, -15.032, 17.271], [-7.139, -12.954, 17.291], [-6.674, -2.695, 20.578], [-9.832, -0.637, 20.576], [-6.667, -6.805, 20.572], [-9.832, -4.752, 20.575], [-6.668, -10.916, 20.577], [-9.835, -8.857, 20.576], [-6.667, -15.025, 20.572], [-9.834, -12.974, 20.576], [-9.274, -2.694, 23.797], [-6.11, -0.639, 23.797], [-9.274, -6.804, 23.797], [-6.11, -4.749, 23.797], [-9.274, -10.914, 23.797], [-6.11, -8.859, 23.797], [-9.274, -15.024, 23.797], [-6.11, -12.969, 23.797], [-11.384, -2.694, 27.0], [-8.22, -0.639, 27.0], [-11.384, -6.804, 27.0], [-8.22, -4.749, 27.0], [-11.384, -10.914, 27.0], [-8.22, -8.859, 27.0], [-11.384, -15.024, 27.0], [-8.22, -12.969, 27.0]]}, "notes_on_the_results": {"why_null": "Values of work_of_adhesion_J_per_m2, work_to_part_J_per_m2, work_to_part_before_sides_relax_J_per_m2, work_to_part_by_PET_MAD_J_per_m2, given_back_as_sides_relax_J_per_m2 and contact_angle_degrees that aren't known to be sound are left out."}, "run_times": ["search of a film's placings with PET-MAD (140 atoms): 60 s on 16 vCPUs (AMD EPYC).", "r²SCAN+rVV10 relaxation of a slab, 5 runs (32 to 140 atoms): 25 to 442 s each on 16 vCPUs (AMD EPYC, Intel Xeon).", "r²SCAN+rVV10 relaxation of a joined cell (140 atoms): 112 s on 16 vCPUs (AMD EPYC).", "r²SCAN+rVV10 relaxation of a bare slab, 2 runs (108 atoms): 65 to 78 s each on 16 vCPUs (AMD EPYC).", "r²SCAN+rVV10 relaxation of a bare film in the DFT code, 2 runs (32 atoms): 39 to 56 s each on 16 vCPUs (AMD EPYC)."]}